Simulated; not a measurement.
{"formula": "CaCd3Cl8", "space_group": "R-3m", "property": "refractive index and optical absorption", "method": {"name": "r²SCAN+rVV10 by independent particles, moved to HSE06's gap, without excitons, local fields, phonons or spin–orbit coupling", "program": "dft", "known_error": "In our tests on 54 crystals with direct gaps over 1.2 eV, it missed the refractive index measured below the gap by 3% on average, while Abbe numbers were about a quarter too high, and absorption near the edge was often only half the measured."}, "notes": ["Local fields would lower the index and the absorption most for light polarised perpendicular to its layers. In our tests on four layered semiconductors, that index less the one within the layers was 0.2 to 0.6 too high, so a large birefringence may be half the real one, and a small one many times too small or of the wrong sign.", "The onsets rest on HSE06's gap, which is too narrow in such halides, and leave out excitons, which lower a real edge and so take back part of that error. In our tests on five, that gap lay from 1.5 eV under the measured edge of absorption to 0.3 above it.", "The remaining notes are on the crystal's structure and ground state.", "The gap of a halide in r²SCAN+rVV10 is typically 25 to 35% too narrow, by our tests."], "values": {"refractive_index_at_long_wavelengths": 1.8, "electronic_permittivity": 3.24, "refractive_index_at_589_nm": 1.83, "refractive_index_at_589_nm_by_polarisation": {"across c": 1.84, "along c": 1.8}, "birefringence_at_long_wavelengths": 0.039, "birefringence_at_589_nm": 0.042, "abbe_number": 39, "onset_of_direct_absorption_at_1_per_μm_eV": 5.2, "onset_above_band_gap_eV": 0.19, "onset_of_direct_absorption_at_10_per_μm_eV": 6.0, "direct_absorption_at_589_nm_per_μm": 0, "efficiency_of_an_ideal_solar_cell_0.5_μm_thick_by_direct_absorption_percent": 0.0}, "structure": {"cell": {"a": 7.777, "c": 17.417}, "sites": [["Ca", "3a", 0, 0, 0], ["Cd", "9e", 0.5, 0, 0], ["Cl", "6c", 0, 0, 0.2514], ["Cl", "18h", 0.1617, 0.8383, 0.5842]], "relaxed_in": "r²SCAN+rVV10", "starting_structure": "a calculated one from the Alexandria database"}, "ground_state": {"method": "r²SCAN+rVV10", "program": "dft", "energy_above_hull_meV_per_atom": 16, "magnetic_order": "none"}, "notes_on_the_results": {"notes": ["Every transition is moved up by 0.82 eV, which makes the least direct gap 5.00 eV, as in HSE06. That is also its band gap.", "The transition across r²SCAN+rVV10's least direct gap, at Γ, is forbidden or nearly so: its Kane energy 2|p|²/m is under 0.01 eV. The first transition at that point whose mean Kane energy is 1 eV or more lies 0.13 eV higher.", "Some polarisation reaches 1 per μm at 5.13 eV, and at 5.53 eV all of them do, a spread of 0.40 eV. By axis, it is first reached at 5.53 eV across c and 5.13 eV along c.", "Up to 12 eV, the mean ε₂, smoothed by 0.1 eV, has peaks of 5.6 at 8.7 eV and 4.2 at 11.1 eV."]}, "run_times": {"this_property": ["HSE06 single point with band energies, 2 runs (12 atoms, 3×3×3 k-mesh): 15 s (bands at 1 k-point) and 19 s (bands at 3 k-points) on 16 vCPUs (Intel Xeon).", "r²SCAN+rVV10 single point with independent-particle optics (12 atoms, 4×4×4 k-mesh, 124 bands, k·p interpolation between the k-points): 80 s on 4 vCPUs (Intel Xeon).", "r²SCAN+rVV10 single point with independent-particle optics (12 atoms, 4×4×4 k-mesh, 1 k-point for the optics, 33 empty bands): 34 s on 4 vCPUs (Intel Xeon).", "Together these used 17 vCPU-minutes."]}}